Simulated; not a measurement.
{"formula": "K4(H2P2O7)2·H2O", "space_group": "C2/c", "property": "spin–orbit splittings at the band edges", "method": {"name": "r²SCAN with spin–orbit coupling", "program": "dft", "known_error": "In our tests on 11 semiconductors with no atom heavier than tellurium, r²SCAN's split-off energies were typically 5% under the measured ones (in Carrier and Wei, arXiv:cond-mat/0403409), while its gaps are usually too narrow, and its spin splittings have had only one test against measurement (Sakano et al., arXiv:1205.3005)."}, "notes": ["The bands, and so the gap, were made self-consistent with spin–orbit coupling, with no atom moved.", "The crystal has an inversion, which with time reversal keeps every level twofold, so no band's spins are split.", "Coordinates of k are in the reciprocal axes of the conventional cell.", "The remaining notes are on the crystal's structure and ground state.", "The gap in r²SCAN is typically 20 to 30% too narrow, by our tests."], "structure": {"cell": {"a": 18.031, "b": 6.925, "c": 14.262, "beta": 121.07}, "sites": [["K", "8f", 0.0164, 0.2233, 0.3961], ["K", "8f", 0.2232, 0.4079, 0.3711], ["H", "8f", 0.0494, 0.4122, 0.7868], ["H", "8f", 0.0911, 0.2983, 0.65], ["H", "8f", 0.1461, 0.2398, 0.9665], ["P", "8f", 0.1409, 0.0937, 0.7846], ["P", "8f", 0.1697, 0.4456, 0.0939], ["O", "4e", 0, 0.5009, 0.25], ["O", "8f", 0.0828, 0.1565, 0.6608], ["O", "8f", 0.1112, 0.4856, 0.1377], ["O", "8f", 0.1142, 0.1009, 0.3003], ["O", "8f", 0.148, 0.2394, 0.0389], ["O", "8f", 0.1444, 0.2548, 0.8581], ["O", "8f", 0.1751, 0.4044, 0.5224], ["O", "8f", 0.2354, 0.0826, 0.7962]], "relaxed_in": "r²SCAN", "starting_structure": "a calculated one from the Materials Project"}, "values": {"r²SCAN_gap_without_the_coupling_eV": 6.01, "r²SCAN_gap_with_the_coupling_eV": 6.01, "valence_top_at": "near k = (0.17, 0.5, 0)", "conduction_bottom_at": "Γ", "valence_spin_splitting_meV": 0, "valence_spin_splitting_coefficient_α_eV_Å": 0, "conduction_spin_splitting_meV": 0, "conduction_spin_splitting_coefficient_α_eV_Å": 0}, "ground_state": {"method": "r²SCAN", "program": "dft", "energy_above_hull_meV_per_atom": 14, "magnetic_order": "none"}, "notes_on_the_results": {"notes": ["Without the coupling, neither edge is a threefold level that lies clear of the other bands, so no split-off energy is given."]}, "run_times": {"this_property": ["r²SCAN+SOC single point with band energies (58 atoms, 24 k-points, with a search for the band edges over many further k-points): 55 s on 16 vCPUs (AMD EPYC)."]}}